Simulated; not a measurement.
{"material": "Pmmn Ag₃Sn(001) on R-3m SrSn₂As₂(0001)", "family": "joints between two conductors", "design": {"substrate": "SrSn2As2", "film": "Ag3Sn", "fit": 1}, "method": "One abrupt interface between two stoichiometric slabs in vacuum, at 0 K, with the film strained to the substrate. Indices are on the axes of each space group's standard setting. Each crystal was relaxed beforehand in r²SCAN+rVV10 in VASP. The learned potential PET-MAD ranked its faces and endings, and with D3 chose the arrangement, and but for magnetic metals and some other magnets set the film's thinning and inner displacements and each slab's far face, which DFT holds as they are. r²SCAN+rVV10 in our DFT code (PAW, 480 eV, dipole correction) relaxed up to 6 Å on each side of the interface, and the same atoms of each slab alone, for up to three pairs of endings. The values are those of the pair with the highest work of separation less the cost of its two cuts, which is the potential's less what the bare slabs gain in DFT.", "check_against_measurements": {"summary": "The works were compared with published values for 30 pairs. The 6 pairs of solid elements, whose values rest on estimated surface energies, were 0.27 J/m² off (root mean square), but the 24 of a metal on a carbide, nitride or boride, mostly measured as liquid drops and then raised by 28% (the median by which the solid metals' calculated surface energies exceed their liquids' measured surface tensions), were 1.3 J/m² too high on average, and their differences hardly beat predicting none (1.15 against 1.26 J/m²). The work functions of 41 faces, nearly all of elements, were 0.31 eV off, and 0.11 eV too low on average. Works between other compounds, and the distance, are unchecked. About a fifth of the library was added after this comparison: most of its magnets, ordered alloys and semimetals, every crystal of over 24 atoms, and those with Pr, Nd or a noble gas.", "properties": {"work of separation": {"bar": "missed, with an error in a change of 1.18 J/m², against a bar of 0.45 and 1.44 for predicting no change", "least_change_taken_as_resolved": "1.45 J/m²"}, "contact potential": {"bar": "missed, with an error in a change of 0.41 eV, against a bar of 0.30 and 0.82 for predicting no change", "least_change_taken_as_resolved": "0.45 eV"}}}, "warnings": ["Nothing tests how far the two crystals would react in time, or whether this interface could be grown. Other faces, endings or oxygen contents can give very different values."], "caution": "Some of these results are doubtful; see the notes after them.", "substrate": {"formula": "SrSn2As2", "space_group": "R-3m", "lattice_lengths_A": [4.23, 4.23, 26.685], "face": "(0001)", "cells_in_the_ending": 1, "outer_planes_before_relaxing": "Sn, As at 1.4 Å", "on_the_relaxed_bare_face": "each element's outermost atom lies at a depth of 0.0 Å for Sn, 1.4 Å for As and 3.4 Å for Sr", "bare_work_function_eV": 3.75}, "film": {"formula": "Ag3Sn", "space_group": "Pmmn", "lattice_lengths_A": [4.764, 6.022, 5.165], "face": "(001)", "cells_in_the_ending": 1, "outer_planes_before_relaxing": "AgSn, Ag₂ at 0.9 Å, Ag₂ at 2.6 Å", "on_the_relaxed_bare_face": "each element's outermost atom lies at a depth of 0.0 Å for Sn and 0.3 Å for Ag", "note": "The lattice lengths are the unstrained crystal's, and the bare levels the strained film's.", "bare_work_function_eV": 4.46}, "fit": "4 cells of Ag₃Sn(001) on 7 of SrSn₂As₂(0001), with [1-10] along [10-10], in 108.5 Å² and 166 atoms; the film is strained by −0.7% and −4.8% in the plane and +3.9% along its normal", "values": {"work_of_separation_J_per_m2": 0.66, "shortest_distance_across_A": 2.86, "contact_potential_eV": 0.71}, "standard_errors": {"contact_potential_eV": 0.22}, "definitions": {"work_of_separation_J_per_m2": "The energy to part the interface into two relaxed slabs, with the film still strained.", "shortest_distance_across_A": "The shortest distance between an atom of the substrate and one of the film.", "contact_potential_eV": "The film's work function less the substrate's, on the bare faces that join.", "standard_errors": "Rough allowances for tied endings, a field in a slab, charge in r²SCAN's bands or a semimetal's gap on the k-mesh. They aren't statistical, and leave out the method's own error."}, "search": ["the learned potential PET-MAD, with D3's dispersion, relaxed 32 placings, and has a work of separation of 0.71 J/m² for this one", "SrSn₂As₂ ends, before relaxing and in one cell of its face, in Sn, As at 1.4 Å", "Ag₃Sn ends, before relaxing and in one cell of its face, in AgSn, Ag₂ at 0.9 Å, Ag₂ at 2.6 Å"], "other_endings": [], "bonding": "shortest distance across 2.86 Å (Sn–Sn, the film's atom first); contacts within 1.17 times their covalent radii and 0.7 Å of both atoms' shortest: Sn–Sn 4.6 per nm² at 2.86–3.25 Å, Ag–Sn 3.7 per nm² at 2.87–2.98 Å", "structure": {"cell_A": [[0.0, 7.326, 0.0], [-14.804, -3.663, 0.0], [0.0, 0.0, 46.08]], "symbols": "Sn As Sr As Sn Sn As Sr As Sn Sn As Sr As Sn Sn As Sr As Sn Sn As Sr As Sn Sn As Sr As Sn Sn As Sr As Sn Sn As Sr As Sn Sn As Sr As Sn Sn As Sr As Sn Sn As Sr As Sn Sn As Sr As Sn Sn As Sr As Sn Sn As Sr As Sn Sn Ag Ag Ag Ag Ag Ag Sn Sn Ag Ag Ag Ag Ag Ag Sn Sn Ag Ag Ag Ag Ag Ag Sn Sn Ag Ag Ag Ag Ag Ag Sn Sn Ag Ag Ag Ag Ag Ag Sn Sn Ag Ag Ag Ag Ag Ag Sn Sn Ag Ag Ag Ag Ag Ag Sn Sn Ag Ag Ag Ag Ag Ag Sn Sn Ag Ag Ag Ag Ag Ag Sn Sn Ag Ag Ag Ag Ag Ag Sn Sn Ag Ag Ag Ag Ag Ag Sn Sn Ag Ag Ag Ag Ag Ag Sn", "substrate_atoms": 70, "positions_from_the_learned_potential_A": [[-12.69, 2.44, 6.82], [-12.69, 0.0, 8.21], [-10.58, 1.22, 10.14], [-12.69, 2.44, 12.11], [-10.57, 3.66, 13.47], [-10.57, 1.22, 15.7], [-12.69, 2.44, 17.06], [-12.69, 0.01, 19.03], [-10.58, 1.23, 21.06], [-12.7, 2.48, 22.47], [-8.46, 2.44, 6.82], [-8.46, 0.0, 8.21], [-6.35, 1.22, 10.14], [-8.46, 2.44, 12.11], [-6.34, 3.66, 13.47], [-6.34, 1.22, 15.7], [-8.46, 2.44, 17.06], [-8.49, -0.01, 19.0], [-6.32, 1.22, 20.93], [-8.47, 2.36, 22.44], [-10.58, -1.22, 6.82], [-10.57, 3.67, 8.21], [-8.46, 4.89, 10.14], [-10.57, -1.22, 12.11], [-8.46, -0.0, 13.47], [-8.46, 4.88, 15.7], [-10.57, -1.22, 17.06], [-10.6, 3.66, 19.02], [-8.49, 4.83, 21.08], [-10.61, -1.18, 22.5], [-4.23, 2.44, 6.82], [-4.23, 0.0, 8.21], [-2.12, 1.22, 10.14], [-4.23, 2.44, 12.11], [-2.11, 3.66, 13.47], [-2.11, 1.22, 15.7], [-4.23, 2.44, 17.06], [-4.21, -0.0, 18.95], [-2.16, 1.22, 21.0], [-4.25, 2.45, 22.36], [-6.35, -1.22, 6.82], [-6.34, 3.67, 8.21], [-4.23, 4.89, 10.14], [-6.34, -1.22, 12.11], [-4.23, -0.0, 13.47], [-4.23, 4.88, 15.7], [-6.34, -1.22, 17.06], [-6.36, 3.66, 18.96], [-4.2, 4.88, 20.97], [-6.33, -1.22, 22.09], [-0.0, 2.44, 6.82], [-0.0, 0.0, 8.21], [-12.69, -2.44, 10.14], [-14.8, -1.22, 12.11], [-12.69, -0.0, 13.47], [-12.69, -2.44, 15.7], [-14.8, -1.22, 17.06], [-0.0, 0.01, 19.03], [-12.67, -2.41, 21.03], [-14.8, -1.2, 22.4], [-2.12, 6.11, 6.82], [-2.12, 3.67, 8.21], [-0.0, 4.89, 10.14], [-2.11, 6.11, 12.11], [-0.0, 7.33, 13.47], [-14.8, 1.22, 15.7], [-2.11, 6.11, 17.06], [-2.1, 3.65, 18.99], [-0.0, 4.89, 20.95], [-2.04, 6.11, 22.36], [-13.89, -3.1, 39.26], [-0.94, 2.85, 39.02], [-12.96, -0.61, 38.27], [-0.02, 5.4, 38.27], [-0.0, 1.7, 36.55], [-1.88, 4.01, 36.54], [-12.04, -1.73, 35.67], [-13.89, 0.56, 35.56], [-13.89, -3.1, 33.88], [-0.94, 2.86, 33.8], [-12.96, -0.58, 32.9], [-0.01, 5.38, 32.9], [-0.01, 1.72, 31.2], [-1.86, 4.0, 31.2], [-12.04, -1.72, 30.3], [-13.89, 0.57, 30.22], [-13.87, -3.12, 28.54], [-0.92, 2.83, 28.43], [-12.96, -0.6, 27.55], [-14.79, 1.7, 27.52], [-14.78, -1.99, 25.8], [-1.85, 3.97, 25.83], [-12.01, -1.69, 24.97], [-13.85, 0.56, 24.89], [-2.79, 5.14, 39.26], [-4.64, 0.1, 39.02], [-1.85, 0.31, 38.27], [-3.72, 2.65, 38.27], [-3.7, 6.28, 36.55], [-5.58, 1.26, 36.54], [-0.94, 6.52, 35.67], [-2.79, 1.48, 35.56], [-2.79, 5.14, 33.88], [-4.64, 0.11, 33.8], [-1.86, 0.33, 32.9], [-3.71, 2.63, 32.9], [-3.72, 6.29, 31.2], [-5.56, 1.25, 31.2], [-0.94, 6.52, 30.3], [-2.79, 1.48, 30.22], [-2.76, 5.11, 28.53], [-4.62, 0.09, 28.48], [-1.84, 0.29, 27.58], [-3.72, 2.61, 27.57], [-3.73, 6.25, 25.83], [-5.55, 1.19, 25.88], [-0.96, 6.48, 24.95], [-2.75, 1.45, 25.03], [-6.49, 2.4, 39.26], [-8.34, 4.68, 39.02], [-5.55, 4.88, 38.27], [-7.42, -0.1, 38.27], [-7.4, 3.53, 36.55], [-9.28, -1.48, 36.54], [-4.64, 3.77, 35.67], [-6.49, -1.27, 35.56], [-6.49, 2.4, 33.88], [-8.34, 4.69, 33.8], [-5.56, 4.91, 32.9], [-7.42, -0.12, 32.9], [-7.42, 3.55, 31.2], [-9.26, -1.5, 31.2], [-4.64, 3.77, 30.3], [-6.49, -1.26, 30.22], [-6.5, 2.39, 28.52], [-8.34, 4.68, 28.46], [-5.55, 4.89, 27.6], [-7.44, -0.13, 27.58], [-7.4, 3.55, 25.81], [-9.21, -1.54, 25.75], [-4.65, 3.71, 24.97], [-6.46, -1.28, 24.92], [-10.19, -0.35, 39.26], [-12.04, 1.94, 39.02], [-9.26, 2.14, 38.27], [-11.12, 4.48, 38.27], [-11.11, 0.78, 36.55], [-12.98, 3.1, 36.54], [-8.34, 1.02, 35.67], [-10.19, 3.31, 35.56], [-10.19, -0.35, 33.88], [-12.04, 1.94, 33.8], [-9.26, 2.17, 32.9], [-11.12, 4.46, 32.9], [-11.12, 0.8, 31.2], [-12.97, 3.08, 31.2], [-8.34, 1.03, 30.3], [-10.19, 3.31, 30.22], [-10.19, -0.35, 28.51], [-12.03, 1.94, 28.43], [-9.25, 2.18, 27.53], [-11.1, 4.46, 27.52], [-11.08, 0.81, 25.85], [-12.99, 3.12, 25.79], [-8.29, 1.01, 24.98], [-10.26, 3.29, 24.89]], "relaxed_positions_A": [[-12.69, 2.44, 6.82], [-12.69, 0.0, 8.21], [-10.58, 1.22, 10.14], [-12.69, 2.44, 12.11], [-10.57, 3.66, 13.47], [-10.57, 1.22, 15.7], [-12.69, 2.44, 17.06], [-12.69, 0.0, 19.05], [-10.56, 1.18, 21.04], [-12.65, 2.43, 22.48], [-8.46, 2.44, 6.82], [-8.46, 0.0, 8.21], [-6.35, 1.22, 10.14], [-8.46, 2.44, 12.11], [-6.34, 3.66, 13.47], [-6.34, 1.22, 15.7], [-8.46, 2.44, 17.06], [-8.48, -0.02, 19.02], [-6.33, 1.21, 20.94], [-8.48, 2.34, 22.47], [-10.58, -1.22, 6.82], [-10.57, 3.67, 8.21], [-8.46, 4.89, 10.14], [-10.57, -1.22, 12.11], [-8.46, 0.0, 13.47], [-8.46, 4.88, 15.7], [-10.57, -1.22, 17.06], [-10.59, 3.65, 19.06], [-8.47, 4.82, 21.09], [-10.61, -1.22, 22.49], [-4.23, 2.44, 6.82], [-4.23, 0.0, 8.21], [-2.12, 1.22, 10.14], [-4.23, 2.44, 12.11], [-2.11, 3.66, 13.47], [-2.11, 1.22, 15.7], [-4.23, 2.44, 17.06], [-4.21, 0.01, 18.98], [-2.16, 1.24, 21.0], [-4.27, 2.45, 22.41], [-6.35, -1.22, 6.82], [-6.34, 3.67, 8.21], [-4.23, 4.89, 10.14], [-6.34, -1.22, 12.11], [-4.23, 0.0, 13.47], [-4.23, 4.88, 15.7], [-6.34, -1.22, 17.06], [-6.34, 3.66, 19.01], [-4.17, 4.91, 21.01], [-6.32, -1.22, 22.12], [-0.0, 2.44, 6.82], [-0.0, 0.0, 8.21], [-12.69, -2.44, 10.14], [-14.8, -1.22, 12.11], [-12.69, 0.0, 13.47], [-12.69, -2.44, 15.7], [-14.8, -1.22, 17.06], [0.0, 0.02, 19.04], [-12.68, -2.43, 21.04], [-14.8, -1.16, 22.4], [-2.12, 6.11, 6.82], [-2.12, 3.67, 8.21], [-0.0, 4.89, 10.14], [-2.11, 6.11, 12.11], [0.0, 7.33, 13.47], [-14.8, 1.22, 15.7], [-2.11, 6.11, 17.06], [-2.1, 3.66, 19.01], [-0.0, 4.91, 20.92], [-2.0, 6.14, 22.37], [-13.89, -3.11, 39.3], [-0.93, 2.84, 39.06], [-12.95, -0.62, 38.31], [-0.01, 5.39, 38.31], [0.0, 1.69, 36.59], [-1.87, 4.0, 36.58], [-12.04, -1.74, 35.71], [-13.88, 0.56, 35.59], [-13.88, -3.11, 33.92], [-0.93, 2.85, 33.84], [-12.96, -0.59, 32.94], [-0.01, 5.37, 32.94], [-0.01, 1.71, 31.24], [-1.85, 3.99, 31.24], [-12.03, -1.73, 30.34], [-13.88, 0.56, 30.26], [-13.88, -3.11, 28.58], [-0.93, 2.82, 28.46], [-12.99, -0.58, 27.57], [-14.79, 1.69, 27.55], [-14.79, -1.97, 25.85], [-1.84, 3.98, 25.86], [-12.01, -1.68, 25.05], [-13.83, 0.59, 24.88], [-2.78, 5.14, 39.3], [-4.63, 0.09, 39.06], [-1.85, 0.3, 38.31], [-3.71, 2.64, 38.31], [-3.7, 6.27, 36.59], [-5.57, 1.26, 36.58], [-0.93, 6.51, 35.71], [-2.78, 1.47, 35.59], [-2.78, 5.14, 33.92], [-4.63, 0.1, 33.84], [-1.85, 0.32, 32.94], [-3.71, 2.62, 32.94], [-3.71, 6.29, 31.24], [-5.56, 1.24, 31.24], [-0.93, 6.51, 30.34], [-2.78, 1.47, 30.26], [-2.76, 5.11, 28.53], [-4.62, 0.09, 28.52], [-1.85, 0.29, 27.58], [-3.7, 2.6, 27.57], [-3.72, 6.28, 25.87], [-5.56, 1.2, 25.91], [-0.94, 6.48, 25.0], [-2.74, 1.47, 25.01], [-6.48, 2.39, 39.3], [-8.33, 4.67, 39.06], [-5.55, 4.88, 38.31], [-7.42, -0.11, 38.31], [-7.4, 3.52, 36.59], [-9.27, -1.49, 36.58], [-4.63, 3.76, 35.71], [-6.48, -1.28, 35.59], [-6.48, 2.39, 33.92], [-8.33, 4.68, 33.84], [-5.55, 4.9, 32.94], [-7.41, -0.13, 32.94], [-7.41, 3.54, 31.24], [-9.26, -1.5, 31.24], [-4.63, 3.76, 30.34], [-6.48, -1.27, 30.26], [-6.49, 2.39, 28.51], [-8.34, 4.68, 28.52], [-5.57, 4.9, 27.64], [-7.42, -0.13, 27.63], [-7.41, 3.55, 25.84], [-9.23, -1.55, 25.83], [-4.66, 3.75, 25.06], [-6.47, -1.28, 24.98], [-10.18, -0.36, 39.3], [-12.03, 1.93, 39.06], [-9.25, 2.13, 38.31], [-11.12, 4.47, 38.31], [-11.1, 0.77, 36.59], [-12.97, 3.09, 36.58], [-8.33, 1.01, 35.71], [-10.18, 3.3, 35.59], [-10.18, -0.36, 33.92], [-12.03, 1.93, 33.84], [-9.26, 2.16, 32.94], [-11.11, 4.45, 32.94], [-11.11, 0.79, 31.24], [-12.96, 3.07, 31.24], [-8.33, 1.02, 30.34], [-10.18, 3.31, 30.26], [-10.2, -0.34, 28.53], [-12.03, 1.95, 28.46], [-9.25, 2.19, 27.54], [-11.08, 4.47, 27.56], [-11.1, 0.82, 25.92], [-13.0, 3.14, 25.9], [-8.31, 0.99, 25.05], [-10.3, 3.28, 24.88]], "largest_force_eV_per_A": 0.014}, "notes_on_the_results": {"warnings": ["SrSn₂As₂ has few states at its Fermi level, which its faces, strain or doping can therefore move, and it's calculated without spin–orbit coupling. On this k-mesh its slab shows a gap of 0.43 eV, within which that level is unsure, and the standard errors allow half of it."]}, "run_times": ["structure search with the learned potential PET-MAD and D3 (166 atoms): 129 s on 16 vCPUs (Intel Xeon).", "r²SCAN+rVV10 relaxation of a slab in our DFT code, 3 runs (70 to 166 atoms): 47 to 722 s each on 16 vCPUs (AMD EPYC).", "r²SCAN+rVV10 single point of a slab in our DFT code (166 atoms): 543 s on 60 vCPUs (AMD EPYC).", "r²SCAN+rVV10 single point of a slab in our DFT code, 2 runs (70 to 96 atoms): 47 to 254 s each on 16 vCPUs (AMD EPYC)."]}